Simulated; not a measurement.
{"formula": "La3YS4", "space_group": "Cmmm", "property": "electric field gradients and quadrupole couplings", "method": {"name": "r²SCAN", "program": "dft", "known_error": "In our tests on 74 crystals, 83 quadrupole couplings of various elements lay typically 10% from the measured ones, and within 25% four times in five, though small ones can be far off."}, "notes": ["The gradients are for atoms at rest. Vzz is the tensor's principal value of largest size. A coupling is the size of eQVzz/h, for the isotope's tabulated quadrupole moment Q (Stone, IAEA, INDC(NDS)-0833, 2021). A site's number counts its element's sites in the structure's order."], "caution": "Some of these results are doubtful; see the notes after them.", "structure": {"cell": {"a": 8.224, "b": 11.607, "c": 4.093}, "sites": [["La", "2a", 0, 0, 0], ["La", "4f", 0.25, 0.25, 0.5], ["Y", "2b", 0.5, 0, 0], ["S", "4h", 0.2655, 0, 0.5], ["S", "4i", 0, 0.258, 0]], "relaxed_in": "r²SCAN", "starting_structure": "a calculated one from the Alexandria database"}, "values": {"sites": {"La1": {"Vzz_1e21_V_per_m2": 1.01, "asymmetry": 0.69, "Vzz_axis": "along c", "isotope": "139La", "quadrupole_coupling_size_MHz": 5.04, "highest_NQR_line_MHz": 1.03}, "La2": {"Vzz_1e21_V_per_m2": -1.85, "asymmetry": 0.98, "isotope": "139La", "quadrupole_coupling_size_MHz": 9.21, "highest_NQR_line_MHz": 1.77}, "Y": {"Vzz_1e21_V_per_m2": 0.59, "asymmetry": 0.19}, "S1": {"Vzz_1e21_V_per_m2": -1.81, "asymmetry": 0.25, "isotope": "33S", "quadrupole_coupling_size_MHz": 3.04, "highest_NQR_line_MHz": 1.53}, "S2": {"Vzz_1e21_V_per_m2": 1.85, "asymmetry": 0.11, "isotope": "33S", "quadrupole_coupling_size_MHz": 3.1, "highest_NQR_line_MHz": 1.55}}}, "ground_state": {"method": "r²SCAN", "program": "dft", "energy_above_hull_meV_per_atom": 11, "magnetic_order": "none"}, "notes_on_the_results": {"notes": ["At La1, a coarser mesh of k-points changes the gradient by 6%.", "At Y, S1 and S2, a coarser mesh of k-points may change the gradient by up to a quarter, or by 0.04 × 10²¹ V/m² where it is small.", "Where the asymmetry is near 1, Vzz's sign and axis say little."]}, "run_times": {"this_property": ["r²SCAN single point with electric field gradients, 2 runs (8 atoms): 11 s (960 k-points) and 17 s (2,000 k-points) on 16 vCPUs (AMD EPYC)."]}}